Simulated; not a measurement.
{"formula": "Ti2Se2S", "space_group": "R-3m", "property": "one free layer's structure and bands, and the energy to peel it off the crystal", "method": {"name": "r²SCAN+rVV10", "program": "dft", "known_error": "In our tests its exfoliation energies lay within the wide scatter of measurements for three crystals and 35% under the one measurement for a fourth, and of gapless layers only graphene has been compared, whose work function it put 0.3 eV too low."}, "notes": ["The layer's values leave out spin–orbit coupling.", "The shortest contact between the crystal's layers is Se–Se.", "The layer was relaxed with about 14 Å of vacuum between its images, keeping its symmetry, and wasn't tested for distortions or unstable vibrations. Its cell is converged to about 0.3% by its stress, with any steps made between relaxations in fixed cells.", "The space group and the ground state are the bulk crystal's, as are the sizes of the errors in the later notes, though their warnings about the method hold for the layer too."], "structure": {"free_layer": {"layer_group_in_its_standard_setting": "p-3m1", "cell": {"a": 3.527, "b": 3.527, "gamma": 120.0}, "columns": ["element", "x", "y", "height_Å"], "atoms": [["Ti", 0.6667, 0.3333, -1.382], ["Ti", 0.3333, 0.6667, 1.382], ["Se", 0.3333, 0.6667, -2.924], ["Se", 0.6667, 0.3333, 2.924], ["S", 0.0, 0.0, 0.0]], "relaxed_in": "r²SCAN+rVV10"}, "bulk_crystal": {"cell": {"a": 3.527, "c": 26.632}, "sites": [["Ti", "6c", 0, 0, 0.3852], ["Se", "6c", 0, 0, 0.2237], ["S", "3a", 0, 0, 0]], "relaxed_in": "r²SCAN+rVV10", "starting_structure": "a calculated one from the Alexandria database"}}, "values": {"exfoliation_energy_meV_per_Å2": 24.4, "exfoliation_energy_meV_per_atom": 52, "layer_band_gap_eV": 0.0, "layer_states_at_fermi_level_per_eV_per_atom": 0.46, "layer_work_function_eV": 5.31, "layer_magnetic_order": "none", "layer_thickness_between_outermost_nuclei_Å": 5.85, "layer_strain_when_freed_percent": 0.0, "layer_spacing_in_the_crystal_Å": 8.88, "shortest_contact_between_layers_Å": 3.66}, "ground_state": {"method": "r²SCAN+rVV10", "program": "dft", "energy_above_hull_meV_per_atom": 73, "magnetic_order": "none"}, "run_times": {"this_property": ["r²SCAN+rVV10 single point, 8 runs (5 atoms): from 8 s (256 k-points, cell with vacuum) to 34 s (2,048 k-points) on 4 vCPUs (AMD EPYC), summing to 2.5 min.", "r²SCAN+rVV10 single point (5 atoms, 2,048 k-points): 21 s on 16 vCPUs (AMD EPYC).", "r²SCAN+rVV10 relaxation in a fixed cell, 2 runs (5 atoms, 256 k-points, cell with vacuum): 6 s (3 steps) and 9 s (4 steps) on 16 vCPUs (AMD EPYC).", "r²SCAN+rVV10 single point with band energies (5 atoms, 256 k-points, bands at 168 k-points, cell with vacuum): 9 s on 16 vCPUs (AMD EPYC).", "Together these used 22 vCPU-minutes."]}}